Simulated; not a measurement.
{"material": "amorphous Hf₂P₂O₉ on GaN", "family": "amorphous insulators on GaN and silicon carbide", "design": {"channel": "GaN", "host": "P", "guest": "Hf", "share": 0.5, "nitrogen": 0}, "what": "one periodic stack of amorphous Hf₂P₂O₉ and GaN(0001), with two interfaces", "formula": "Ga120Hf16H18N120O81P16", "method": "Quenched from the melt with the learned potential PET-MAD, and partly relaxed in r²SCAN with the channel's inner planes held. The barriers use this stack's line-up, HSE06 edges for the channel, and dielectric-dependent PBE0 edges for the vibrating glass. The channel is two mirrored halves, whose backs are capped with hydrogen and face each other across a gap.", "check_against_measurements": {"summary": "Barriers for holes were compared with 18 photoemission values from three groups, mostly of simple oxides on GaN. A change of insulator within one group's values was 0.63 eV off, against 1.03 eV for predicting no change, but among the metal oxides alone it was hardly better than predicting no change. Barriers for electrons failed the same check (1.6 eV off, no better than no change), and oxynitrides, the interface's own dipole and the other properties are unchecked.", "properties": {"barrier for holes": {"bar": "missed, with an error in a change of 0.63 eV, where 0.5 was allowed and predicting no change gives 1.03", "least_change_taken_as_resolved": "0.65 eV"}}, "failed": {"barrier for electrons": "an error in a change of 1.63 eV, against a bar of 0.50 and 1.60 for predicting no change"}}, "known_limit": "Against 12 measured cases on GaN and SiC, ten of this method's conduction edges were within about 0.8 eV, as often high as low. MgO's was about 3 eV too low, and that of an oxide of Al and Ti 1.5 eV too high. So a change in the barrier for electrons between insulators was no better than predicting none.", "caveats": ["By our own rule, a cell is partly crystallised if its cations' strongest Bragg peak is over half a perfect crystal's. Glassy ones have 0.15 to 0.4 of it, and some lie between.", "The hybrid's gaps of these glasses can miss those of real films by about 2 eV either way. Silica's is 9.9 eV against a measured 8.9 (Afanas'ev and Stesmans, 2000), and MgO's barriers on GaN are 2.3 eV for holes and 0.1 for electrons, against a measured 1.2 and 2.8 (Supardan and colleagues, 2019)."], "against_photoemission": "This very pair wasn't compared. In the check's HfO₂ on GaN, the barrier for holes is 0.31 eV above the median of 2 series of measurements (whose values span 1.3 eV). This design may miss by another amount.", "quench_ps": 13.8, "partly_crystallised": false, "strongest_bragg_peak_of_the_cations": 0.262, "barriers_ev": {"electrons": 3.003, "holes": 2.161}, "r2scan_gap_at_one_k_point_ev": 2.372, "largest_force_left_ev_angstrom": 0.115, "structure_from_learned_potential": {"lattice_angstrom": [[9.567, 5.524, 0.0], [-9.567, 5.524, 0.0], [0.0, 0.0, 47.272]], "sites_fractional": [["Ga", 0.9991, 0.5086, 0.5933], ["Ga", 0.1708, 0.8413, 0.5962], ["Ga", 0.0051, 0.0086, 0.5903], ["Ga", 0.1686, 0.3316, 0.5942], ["Ga", 0.3267, 0.6649, 0.5918], ["Ga", 0.3434, 0.168, 0.5932], ["Ga", 0.4973, 0.5014, 0.5925], ["Ga", 0.669, 0.8375, 0.5913], ["Ga", 0.4949, 0.9897, 0.5923], ["Ga", 0.6635, 0.3347, 0.5921], ["Ga", 0.8367, 0.6805, 0.5957], ["Ga", 0.8321, 0.1708, 0.5945], ["N", 0.1661, 0.6739, 0.5796], ["N", 0.336, 0.9984, 0.5786], ["N", 0.1757, 0.1704, 0.5798], ["N", 0.328, 0.4996, 0.5793], ["N", 0.4988, 0.8271, 0.5788], ["N", 0.5025, 0.3394, 0.5787], ["N", 0.668, 0.6691, 0.5805], ["N", 0.8352, 0.0084, 0.5787], ["N", 0.663, 0.1623, 0.581], ["N", 0.8311, 0.5088, 0.5805], ["N", 0.0034, 0.8385, 0.5805], ["N", 0.9999, 0.3364, 0.5817], ["Ga", 0.1667, 0.6685, 0.5387], ["Ga", 0.333, 0.9991, 0.5383], ["Ga", 0.1689, 0.1678, 0.5384], ["Ga", 0.3324, 0.4999, 0.5384], ["Ga", 0.4996, 0.8323, 0.5378], ["Ga", 0.5002, 0.3339, 0.5381], ["Ga", 0.6674, 0.6664, 0.5388], ["Ga", 0.8334, 0.0016, 0.5379], ["Ga", 0.6662, 0.1656, 0.5389], ["Ga", 0.8332, 0.5021, 0.5391], ["Ga", 0.0009, 0.8329, 0.539], ["Ga", 0.0001, 0.3338, 0.5394], ["N", 0.0, 0.5, 0.5251], ["N", 0.1667, 0.8333, 0.5251], ["N", 0.0, 0.0, 0.5251], ["N", 0.1667, 0.3333, 0.5251], ["N", 0.3333, 0.6667, 0.5251], ["N", 0.3333, 0.1667, 0.5251], ["N", 0.5, 0.5, 0.5251], ["N", 0.6667, 0.8333, 0.5251], ["N", 0.5, 0.0, 0.5251], ["N", 0.6667, 0.3333, 0.5251], ["N", 0.8333, 0.6667, 0.5251], ["N", 0.8333, 0.1667, 0.5251], ["Ga", 0.0, 0.5, 0.4837], ["Ga", 0.1667, 0.8333, 0.4837], ["Ga", 0.0, 0.0, 0.4837], ["Ga", 0.1667, 0.3333, 0.4837], ["Ga", 0.3333, 0.6667, 0.4837], ["Ga", 0.3333, 0.1667, 0.4837], ["Ga", 0.5, 0.5, 0.4837], ["Ga", 0.6667, 0.8333, 0.4837], ["Ga", 0.5, 0.0, 0.4837], ["Ga", 0.6667, 0.3333, 0.4837], ["Ga", 0.8333, 0.6667, 0.4837], ["Ga", 0.8333, 0.1667, 0.4837], ["N", 0.1667, 0.6667, 0.4701], ["N", 0.3333, 1.0, 0.4701], ["N", 0.1667, 0.1667, 0.4701], ["N", 0.3333, 0.5, 0.4701], ["N", 0.5, 0.8333, 0.4701], ["N", 0.5, 0.3333, 0.4701], ["N", 0.6667, 0.6667, 0.4701], ["N", 0.8333, 1.0, 0.4701], ["N", 0.6667, 0.1667, 0.4701], ["N", 0.8333, 0.5, 0.4701], ["N", 0.0, 0.8333, 0.4701], ["N", 1.0, 0.3333, 0.4701], ["Ga", 0.1667, 0.6667, 0.4287], ["Ga", 0.3333, 1.0, 0.4287], ["Ga", 0.1667, 0.1667, 0.4287], ["Ga", 0.3333, 0.5, 0.4287], ["Ga", 0.5, 0.8333, 0.4287], ["Ga", 0.5, 0.3333, 0.4287], ["Ga", 0.6667, 0.6667, 0.4287], ["Ga", 0.8333, 1.0, 0.4287], ["Ga", 0.6667, 0.1667, 0.4287], ["Ga", 0.8333, 0.5, 0.4287], ["Ga", 0.0, 0.8333, 0.4287], ["Ga", 1.0, 0.3333, 0.4287], ["N", 0.0, 0.5, 0.4152], ["N", 0.1667, 0.8333, 0.4152], ["N", 0.0, 0.0, 0.4152], ["N", 0.1667, 0.3333, 0.4152], ["N", 0.3333, 0.6667, 0.4152], ["N", 0.3333, 0.1667, 0.4152], ["N", 0.5, 0.5, 0.4152], ["N", 0.6667, 0.8333, 0.4152], ["N", 0.5, 0.0, 0.4152], ["N", 0.6667, 0.3333, 0.4152], ["N", 0.8333, 0.6667, 0.4152], ["N", 0.8333, 0.1667, 0.4152], ["Ga", 0.0, 0.5, 0.3738], ["Ga", 0.1667, 0.8333, 0.3738], ["Ga", 0.0, 0.0, 0.3738], ["Ga", 0.1667, 0.3333, 0.3738], ["Ga", 0.3333, 0.6667, 0.3738], ["Ga", 0.3333, 0.1667, 0.3738], ["Ga", 0.5, 0.5, 0.3738], ["Ga", 0.6667, 0.8333, 0.3738], ["Ga", 0.5, 0.0, 0.3738], ["Ga", 0.6667, 0.3333, 0.3738], ["Ga", 0.8333, 0.6667, 0.3738], ["Ga", 0.8333, 0.1667, 0.3738], ["N", 0.1667, 0.6667, 0.3602], ["N", 0.3333, 1.0, 0.3602], ["N", 0.1667, 0.1667, 0.3602], ["N", 0.3333, 0.5, 0.3602], ["N", 0.5, 0.8333, 0.3602], ["N", 0.5, 0.3333, 0.3602], ["N", 0.6667, 0.6667, 0.3602], ["N", 0.8333, 1.0, 0.3602], ["N", 0.6667, 0.1667, 0.3602], ["N", 0.8333, 0.5, 0.3602], ["N", 0.0, 0.8333, 0.3602], ["N", 1.0, 0.3333, 0.3602], ["H", 0.3333, 1.0, 0.3387], ["H", 0.1667, 0.1667, 0.3387], ["H", 0.3333, 0.5, 0.3387], ["H", 0.5, 0.8333, 0.3387], ["H", 0.6667, 0.6667, 0.3387], ["H", 0.6667, 0.1667, 0.3387], ["H", 0.8333, 0.5, 0.3387], ["H", 0.0, 0.8333, 0.3387], ["H", 1.0, 0.3333, 0.3387], ["Ga", 0.9897, 0.4916, 0.9991], ["Ga", 0.1702, 0.8283, 0.0037], ["Ga", 0.9982, 0.9899, 0.001], ["Ga", 0.1678, 0.3316, 0.0014], ["Ga", 0.3318, 0.663, 1.0], ["Ga", 0.3274, 0.1636, 0.9992], ["Ga", 0.5121, 0.5028, 0.9985], ["Ga", 0.6655, 0.8352, 0.9995], ["Ga", 0.5019, 0.0098, 0.9959], ["Ga", 0.6774, 0.3316, 0.0035], ["Ga", 0.8357, 0.667, 0.0028], ["Ga", 0.8326, 0.1713, 0.9977], ["N", 0.1654, 0.6581, 0.0145], ["N", 0.3364, 0.0035, 0.0129], ["N", 0.1629, 0.1616, 0.014], ["N", 0.3407, 0.4978, 0.0126], ["N", 0.4968, 0.8372, 0.0113], ["N", 0.5018, 0.3297, 0.0114], ["N", 0.6687, 0.6699, 0.0138], ["N", 0.8359, 0.0024, 0.0127], ["N", 0.6637, 0.1569, 0.015], ["N", 0.8359, 0.505, 0.0165], ["N", 0.0027, 0.83, 0.0154], ["N", 0.0014, 0.3316, 0.0131], ["Ga", 0.1663, 0.6644, 0.0551], ["Ga", 0.3357, 0.0016, 0.0545], ["Ga", 0.166, 0.1656, 0.0551], ["Ga", 0.3348, 0.5001, 0.0544], ["Ga", 0.4997, 0.8351, 0.0536], ["Ga", 0.4999, 0.3329, 0.0542], ["Ga", 0.6666, 0.6673, 0.055], ["Ga", 0.8338, 0.0011, 0.0541], ["Ga", 0.6661, 0.1637, 0.0552], ["Ga", 0.8348, 0.501, 0.0564], ["Ga", 0.0002, 0.8331, 0.056], ["Ga", 0.9992, 0.3327, 0.0544], ["N", 0.0, 0.5, 0.0685], ["N", 0.1667, 0.8333, 0.0685], ["N", 0.0, 0.0, 0.0685], ["N", 0.1667, 0.3333, 0.0685], ["N", 0.3333, 0.6667, 0.0685], ["N", 0.3333, 0.1667, 0.0685], ["N", 0.5, 0.5, 0.0685], ["N", 0.6667, 0.8333, 0.0685], ["N", 0.5, 0.0, 0.0685], ["N", 0.6667, 0.3333, 0.0685], ["N", 0.8333, 0.6667, 0.0685], ["N", 0.8333, 0.1667, 0.0685], ["Ga", 0.0, 0.5, 0.1099], ["Ga", 0.1667, 0.8333, 0.1099], ["Ga", 0.0, 0.0, 0.1099], ["Ga", 0.1667, 0.3333, 0.1099], ["Ga", 0.3333, 0.6667, 0.1099], ["Ga", 0.3333, 0.1667, 0.1099], ["Ga", 0.5, 0.5, 0.1099], ["Ga", 0.6667, 0.8333, 0.1099], ["Ga", 0.5, 0.0, 0.1099], ["Ga", 0.6667, 0.3333, 0.1099], ["Ga", 0.8333, 0.6667, 0.1099], ["Ga", 0.8333, 0.1667, 0.1099], ["N", 0.1667, 0.6667, 0.1234], ["N", 0.3333, 1.0, 0.1234], ["N", 0.1667, 0.1667, 0.1234], ["N", 0.3333, 0.5, 0.1234], ["N", 0.5, 0.8333, 0.1234], ["N", 0.5, 0.3333, 0.1234], ["N", 0.6667, 0.6667, 0.1234], ["N", 0.8333, 1.0, 0.1234], ["N", 0.6667, 0.1667, 0.1234], ["N", 0.8333, 0.5, 0.1234], ["N", 0.0, 0.8333, 0.1234], ["N", 1.0, 0.3333, 0.1234], ["Ga", 0.1667, 0.6667, 0.1648], ["Ga", 0.3333, 1.0, 0.1648], ["Ga", 0.1667, 0.1667, 0.1648], ["Ga", 0.3333, 0.5, 0.1648], ["Ga", 0.5, 0.8333, 0.1648], ["Ga", 0.5, 0.3333, 0.1648], ["Ga", 0.6667, 0.6667, 0.1648], ["Ga", 0.8333, 1.0, 0.1648], ["Ga", 0.6667, 0.1667, 0.1648], ["Ga", 0.8333, 0.5, 0.1648], ["Ga", 0.0, 0.8333, 0.1648], ["Ga", 1.0, 0.3333, 0.1648], ["N", 0.0, 0.5, 0.1784], ["N", 0.1667, 0.8333, 0.1784], ["N", 0.0, 0.0, 0.1784], ["N", 0.1667, 0.3333, 0.1784], ["N", 0.3333, 0.6667, 0.1784], ["N", 0.3333, 0.1667, 0.1784], ["N", 0.5, 0.5, 0.1784], ["N", 0.6667, 0.8333, 0.1784], ["N", 0.5, 0.0, 0.1784], ["N", 0.6667, 0.3333, 0.1784], ["N", 0.8333, 0.6667, 0.1784], ["N", 0.8333, 0.1667, 0.1784], ["Ga", 0.0, 0.5, 0.2198], ["Ga", 0.1667, 0.8333, 0.2198], ["Ga", 0.0, 0.0, 0.2198], ["Ga", 0.1667, 0.3333, 0.2198], ["Ga", 0.3333, 0.6667, 0.2198], ["Ga", 0.3333, 0.1667, 0.2198], ["Ga", 0.5, 0.5, 0.2198], ["Ga", 0.6667, 0.8333, 0.2198], ["Ga", 0.5, 0.0, 0.2198], ["Ga", 0.6667, 0.3333, 0.2198], ["Ga", 0.8333, 0.6667, 0.2198], ["Ga", 0.8333, 0.1667, 0.2198], ["N", 0.1667, 0.6667, 0.2333], ["N", 0.3333, 1.0, 0.2333], ["N", 0.1667, 0.1667, 0.2333], ["N", 0.3333, 0.5, 0.2333], ["N", 0.5, 0.8333, 0.2333], ["N", 0.5, 0.3333, 0.2333], ["N", 0.6667, 0.6667, 0.2333], ["N", 0.8333, 1.0, 0.2333], ["N", 0.6667, 0.1667, 0.2333], ["N", 0.8333, 0.5, 0.2333], ["N", 0.0, 0.8333, 0.2333], ["N", 1.0, 0.3333, 0.2333], ["H", 0.3333, 1.0, 0.2549], ["H", 0.1667, 0.1667, 0.2549], ["H", 0.3333, 0.5, 0.2549], ["H", 0.5, 0.8333, 0.2549], ["H", 0.6667, 0.6667, 0.2549], ["H", 0.6667, 0.1667, 0.2549], ["H", 0.8333, 0.5, 0.2549], ["H", 0.0, 0.8333, 0.2549], ["H", 1.0, 0.3333, 0.2549], ["O", 0.2983, 0.6544, 0.6327], ["O", 0.8731, 0.0747, 0.8546], ["O", 0.3784, 0.3727, 0.6844], ["O", 0.5021, 0.7049, 0.7532], ["O", 0.8477, 0.6369, 0.9636], ["O", 0.9435, 0.3876, 0.9196], ["P", 0.9254, 0.2825, 0.7273], ["Hf", 0.427, 0.0153, 0.9183], ["O", 0.3547, 0.8404, 0.6747], ["P", 0.4082, 0.7825, 0.652], ["O", 0.3066, 0.2448, 0.73], ["O", 0.7463, 0.6629, 0.9203], ["Hf", 0.1288, 0.6323, 0.7314], ["O", 0.4769, 0.7061, 0.6656], ["O", 0.5274, 0.085, 0.9576], ["O", 0.6644, 0.6204, 0.8516], ["O", 0.6525, 0.0799, 0.8367], ["Hf", 0.8427, 0.9764, 0.9408], ["O", 0.4465, 0.9591, 0.8746], ["P", 0.4086, 0.3114, 0.8986], ["O", 0.2051, 0.895, 0.6328], ["O", 0.5206, 0.4576, 0.8927], ["O", 0.3248, 0.4602, 0.7637], ["Hf", 0.3257, 0.2822, 0.8321], ["O", 0.2013, 0.5641, 0.9191], ["P", 0.7267, 0.2522, 0.6516], ["O", 0.3584, 0.638, 0.962], ["O", 0.7635, 0.9018, 0.903], ["O", 0.9753, 0.0323, 0.6288], ["O", 0.3241, 0.1055, 0.8158], ["Hf", 0.1846, 0.251, 0.7615], ["O", 0.6818, 0.842, 0.9615], ["O", 0.2662, 0.1501, 0.9606], ["O", 0.1719, 0.3179, 0.9622], ["O", 0.0255, 0.6449, 0.9201], ["O", 0.5818, 0.5121, 0.9608], ["O", 0.4131, 0.9094, 0.821], ["O", 0.6107, 0.0724, 0.7846], ["O", 0.4748, 0.9108, 0.6308], ["O", 0.8317, 0.2028, 0.6375], ["P", 0.5726, 0.9794, 0.8135], ["Hf", 0.0098, 0.1895, 0.6633], ["O", 0.3391, 0.1244, 0.6886], ["O", 0.4109, 0.4959, 0.8334], ["O", 0.3083, 0.2473, 0.8732], ["O", 0.278, 0.7067, 0.8563], ["O", 0.2542, 0.6464, 0.7667], ["Hf", 0.6177, 0.6826, 0.8894], ["O", 0.7881, 0.2161, 0.7472], ["O", 0.6562, 0.1045, 0.9073], ["O", 0.8559, 0.7668, 0.6342], ["O", 0.14, 0.1679, 0.6886], ["O", 0.7361, 0.9721, 0.7554], ["Hf", 0.681, 0.7769, 0.7758], ["P", 0.7546, 0.0992, 0.7702], ["O", 0.8084, 0.749, 0.7525], ["P", 0.347, 0.5988, 0.7515], ["P", 0.5649, 0.5322, 0.828], ["O", 0.1167, 0.4102, 0.6731], ["Hf", 0.3357, 0.4879, 0.6575], ["O", 0.4635, 0.497, 0.6298], ["O", 0.2277, 0.9056, 0.8511], ["O", 0.2249, 0.9511, 0.9144], ["O", 0.8642, 0.9576, 0.6721], ["O", 0.5952, 0.1311, 0.6629], ["O", 0.8313, 0.1395, 0.9572], ["Hf", 0.9961, 0.8514, 0.7685], ["O", 0.7047, 0.3398, 0.6295], ["O", 0.1626, 0.2432, 0.8053], ["O", 0.1028, 0.0319, 0.8398], ["O", 0.8999, 0.1978, 0.7009], ["O", 0.7074, 0.8766, 0.6296], ["O", 0.8674, 0.1568, 0.7926], ["O", 0.005, 0.5525, 0.6301], ["O", 0.3878, 0.818, 0.9262], ["O", 0.6087, 0.8688, 0.8069], ["Hf", 0.0105, 0.5097, 0.6686], ["O", 0.9601, 0.434, 0.7238], ["O", 0.0669, 0.5318, 0.9627], ["O", 0.45, 0.6356, 0.9142], ["O", 0.8117, 0.3557, 0.675], ["O", 0.0977, 0.6706, 0.6926], ["P", 0.3414, 0.8563, 0.8528], ["O", 0.1865, 0.8305, 0.9657], ["P", 0.197, 0.2195, 0.9437], ["P", 0.3552, 0.6695, 0.931], ["O", 0.1133, 0.8645, 0.8042], ["O", 0.0681, 0.1227, 0.9269], ["O", 0.9717, 0.9235, 0.9623], ["O", 0.5384, 0.3793, 0.8258], ["O", 0.4142, 0.1682, 0.6274], ["P", 0.1907, 0.9751, 0.8262], ["O", 0.7113, 0.4231, 0.9321], ["O", 0.6193, 0.6051, 0.7997], ["O", 0.0832, 0.7615, 0.7483], ["O", 0.1699, 0.3115, 0.6333], ["O", 0.3146, 0.3232, 0.9225], ["P", 0.2941, 0.2274, 0.698], ["O", 0.576, 0.8043, 0.8658], ["O", 0.2899, 0.5825, 0.7208], ["O", 0.0409, 0.2851, 0.7453], ["O", 0.082, 0.0476, 0.76], ["Hf", 0.9588, 0.0726, 0.8198], ["P", 0.0529, 0.5307, 0.9309], ["Hf", 0.7498, 0.2574, 0.9375], ["O", 0.4604, 0.2137, 0.9077], ["Hf", 0.3694, 0.0239, 0.6556], ["O", 0.8706, 0.8932, 0.8001], ["P", 0.7166, 0.555, 0.9439], ["Hf", 0.0678, 0.8317, 0.9381], ["O", 0.8006, 0.3378, 0.9758], ["P", 0.8431, 0.8947, 0.6427], ["Hf", 0.689, 0.9995, 0.8745]]}, "structure_after_r2scan": {"lattice_angstrom": [[9.567, 5.524, 0.0], [-9.567, 5.524, 0.0], [0.0, 0.0, 47.272]], "sites_fractional": [["Ga", 0.9984, 0.5087, 0.5936], ["Ga", 0.1691, 0.8404, 0.5961], ["Ga", 0.0034, 0.0075, 0.5906], ["Ga", 0.1671, 0.3309, 0.5944], ["Ga", 0.3257, 0.6639, 0.5918], ["Ga", 0.3417, 0.1671, 0.5933], ["Ga", 0.4961, 0.5006, 0.593], ["Ga", 0.6681, 0.8364, 0.5915], ["Ga", 0.4939, 0.9886, 0.5923], ["Ga", 0.6633, 0.3344, 0.592], ["Ga", 0.8358, 0.6788, 0.5958], ["Ga", 0.8306, 0.1703, 0.5945], ["N", 0.1654, 0.6733, 0.5796], ["N", 0.3354, 0.9981, 0.5787], ["N", 0.1737, 0.1694, 0.5799], ["N", 0.3269, 0.4989, 0.5794], ["N", 0.498, 0.8263, 0.5789], ["N", 0.5015, 0.3386, 0.5789], ["N", 0.6669, 0.6681, 0.5805], ["N", 0.8339, 0.0078, 0.5787], ["N", 0.6618, 0.1618, 0.5809], ["N", 0.8304, 0.5078, 0.5805], ["N", 0.0019, 0.8381, 0.5805], ["N", 0.9987, 0.3364, 0.5818], ["Ga", 0.1665, 0.6684, 0.5388], ["Ga", 0.3329, 0.9991, 0.5384], ["Ga", 0.1686, 0.1677, 0.5385], ["Ga", 0.3322, 0.4997, 0.5385], ["Ga", 0.4995, 0.8321, 0.5379], ["Ga", 0.5, 0.334, 0.5383], ["Ga", 0.6672, 0.6662, 0.539], ["Ga", 0.8333, 0.0016, 0.538], ["Ga", 0.666, 0.1654, 0.5388], ["Ga", 0.8332, 0.5022, 0.5391], ["Ga", 0.0007, 0.8329, 0.539], ["Ga", 0.0001, 0.3339, 0.5395], ["N", 0.0, 0.5, 0.5251], ["N", 0.1667, 0.8333, 0.5251], ["N", 0.0, 0.0, 0.5251], ["N", 0.1667, 0.3333, 0.5251], ["N", 0.3333, 0.6667, 0.5251], ["N", 0.3333, 0.1667, 0.5251], ["N", 0.5, 0.5, 0.5251], ["N", 0.6667, 0.8333, 0.5251], ["N", 0.5, 0.0, 0.5251], ["N", 0.6667, 0.3333, 0.5251], ["N", 0.8333, 0.6667, 0.5251], ["N", 0.8333, 0.1667, 0.5251], ["Ga", 0.0, 0.5, 0.4837], ["Ga", 0.1667, 0.8333, 0.4837], ["Ga", 0.0, 0.0, 0.4837], ["Ga", 0.1667, 0.3333, 0.4837], ["Ga", 0.3333, 0.6667, 0.4837], ["Ga", 0.3333, 0.1667, 0.4837], ["Ga", 0.5, 0.5, 0.4837], ["Ga", 0.6667, 0.8333, 0.4837], ["Ga", 0.5, 0.0, 0.4837], ["Ga", 0.6667, 0.3333, 0.4837], ["Ga", 0.8333, 0.6667, 0.4837], ["Ga", 0.8333, 0.1667, 0.4837], ["N", 0.1667, 0.6667, 0.4701], ["N", 0.3333, 1.0, 0.4701], ["N", 0.1667, 0.1667, 0.4701], ["N", 0.3333, 0.5, 0.4701], ["N", 0.5, 0.8333, 0.4701], ["N", 0.5, 0.3333, 0.4701], ["N", 0.6667, 0.6667, 0.4701], ["N", 0.8333, 1.0, 0.4701], ["N", 0.6667, 0.1667, 0.4701], ["N", 0.8333, 0.5, 0.4701], ["N", 0.0, 0.8333, 0.4701], ["N", 1.0, 0.3333, 0.4701], ["Ga", 0.1667, 0.6667, 0.4287], ["Ga", 0.3333, 1.0, 0.4287], ["Ga", 0.1667, 0.1667, 0.4287], ["Ga", 0.3333, 0.5, 0.4287], ["Ga", 0.5, 0.8333, 0.4287], ["Ga", 0.5, 0.3333, 0.4287], ["Ga", 0.6667, 0.6667, 0.4287], ["Ga", 0.8333, 1.0, 0.4287], ["Ga", 0.6667, 0.1667, 0.4287], ["Ga", 0.8333, 0.5, 0.4287], ["Ga", 0.0, 0.8333, 0.4287], ["Ga", 1.0, 0.3333, 0.4287], ["N", 0.0, 0.5, 0.4152], ["N", 0.1667, 0.8333, 0.4152], ["N", 0.0, 0.0, 0.4152], ["N", 0.1667, 0.3333, 0.4152], ["N", 0.3333, 0.6667, 0.4152], ["N", 0.3333, 0.1667, 0.4152], ["N", 0.5, 0.5, 0.4152], ["N", 0.6667, 0.8333, 0.4152], ["N", 0.5, 0.0, 0.4152], ["N", 0.6667, 0.3333, 0.4152], ["N", 0.8333, 0.6667, 0.4152], ["N", 0.8333, 0.1667, 0.4152], ["Ga", 0.0, 0.5, 0.3738], ["Ga", 0.1667, 0.8333, 0.3738], ["Ga", 0.0, 0.0, 0.3738], ["Ga", 0.1667, 0.3333, 0.3738], ["Ga", 0.3333, 0.6667, 0.3738], ["Ga", 0.3333, 0.1667, 0.3738], ["Ga", 0.5, 0.5, 0.3738], ["Ga", 0.6667, 0.8333, 0.3738], ["Ga", 0.5, 0.0, 0.3738], ["Ga", 0.6667, 0.3333, 0.3738], ["Ga", 0.8333, 0.6667, 0.3738], ["Ga", 0.8333, 0.1667, 0.3738], ["N", 0.1667, 0.6667, 0.3602], ["N", 0.3333, 1.0, 0.3602], ["N", 0.1667, 0.1667, 0.3602], ["N", 0.3333, 0.5, 0.3602], ["N", 0.5, 0.8333, 0.3602], ["N", 0.5, 0.3333, 0.3602], ["N", 0.6667, 0.6667, 0.3602], ["N", 0.8333, 1.0, 0.3602], ["N", 0.6667, 0.1667, 0.3602], ["N", 0.8333, 0.5, 0.3602], ["N", 0.0, 0.8333, 0.3602], ["N", 1.0, 0.3333, 0.3602], ["H", 0.3333, 1.0, 0.3387], ["H", 0.1667, 0.1667, 0.3387], ["H", 0.3333, 0.5, 0.3387], ["H", 0.5, 0.8333, 0.3387], ["H", 0.6667, 0.6667, 0.3387], ["H", 0.6667, 0.1667, 0.3387], ["H", 0.8333, 0.5, 0.3387], ["H", 0.0, 0.8333, 0.3387], ["H", 1.0, 0.3333, 0.3387], ["Ga", 0.9895, 0.4913, 0.9992], ["Ga", 0.1692, 0.8278, 0.0037], ["Ga", 0.9969, 0.989, 0.0007], ["Ga", 0.1672, 0.3311, 0.0015], ["Ga", 0.3318, 0.6622, 0.0001], ["Ga", 0.3266, 0.163, 0.9992], ["Ga", 0.5115, 0.5025, 0.9985], ["Ga", 0.665, 0.8345, 0.9995], ["Ga", 0.5014, 0.0094, 0.9962], ["Ga", 0.6767, 0.3311, 0.0034], ["Ga", 0.8353, 0.6663, 0.0025], ["Ga", 0.832, 0.1701, 0.9979], ["N", 0.1656, 0.6582, 0.0144], ["N", 0.3357, 0.003, 0.013], ["N", 0.1621, 0.1609, 0.014], ["N", 0.3403, 0.497, 0.0127], ["N", 0.4966, 0.8366, 0.0114], ["N", 0.5013, 0.3292, 0.0114], ["N", 0.6686, 0.6694, 0.0138], ["N", 0.8353, 0.0015, 0.0128], ["N", 0.6638, 0.1568, 0.0151], ["N", 0.8357, 0.5045, 0.0165], ["N", 0.002, 0.8295, 0.0153], ["N", 0.0007, 0.3312, 0.0131], ["Ga", 0.1664, 0.6645, 0.0551], ["Ga", 0.3355, 0.0016, 0.0545], ["Ga", 0.1657, 0.1654, 0.0551], ["Ga", 0.3348, 0.4999, 0.0545], ["Ga", 0.4996, 0.8351, 0.0536], ["Ga", 0.4998, 0.3328, 0.0542], ["Ga", 0.6667, 0.6673, 0.0549], ["Ga", 0.8337, 0.001, 0.0541], ["Ga", 0.6662, 0.1637, 0.0553], ["Ga", 0.8348, 0.5012, 0.0563], ["Ga", 0.9999, 0.833, 0.0559], ["Ga", 0.9991, 0.3327, 0.0545], ["N", 0.0, 0.5, 0.0685], ["N", 0.1667, 0.8333, 0.0685], ["N", 0.0, 0.0, 0.0685], ["N", 0.1667, 0.3333, 0.0685], ["N", 0.3333, 0.6667, 0.0685], ["N", 0.3333, 0.1667, 0.0685], ["N", 0.5, 0.5, 0.0685], ["N", 0.6667, 0.8333, 0.0685], ["N", 0.5, 0.0, 0.0685], ["N", 0.6667, 0.3333, 0.0685], ["N", 0.8333, 0.6667, 0.0685], ["N", 0.8333, 0.1667, 0.0685], ["Ga", 0.0, 0.5, 0.1099], ["Ga", 0.1667, 0.8333, 0.1099], ["Ga", 0.0, 0.0, 0.1099], ["Ga", 0.1667, 0.3333, 0.1099], ["Ga", 0.3333, 0.6667, 0.1099], ["Ga", 0.3333, 0.1667, 0.1099], ["Ga", 0.5, 0.5, 0.1099], ["Ga", 0.6667, 0.8333, 0.1099], ["Ga", 0.5, 0.0, 0.1099], ["Ga", 0.6667, 0.3333, 0.1099], ["Ga", 0.8333, 0.6667, 0.1099], ["Ga", 0.8333, 0.1667, 0.1099], ["N", 0.1667, 0.6667, 0.1234], ["N", 0.3333, 1.0, 0.1234], ["N", 0.1667, 0.1667, 0.1234], ["N", 0.3333, 0.5, 0.1234], ["N", 0.5, 0.8333, 0.1234], ["N", 0.5, 0.3333, 0.1234], ["N", 0.6667, 0.6667, 0.1234], ["N", 0.8333, 1.0, 0.1234], ["N", 0.6667, 0.1667, 0.1234], ["N", 0.8333, 0.5, 0.1234], ["N", 0.0, 0.8333, 0.1234], ["N", 1.0, 0.3333, 0.1234], ["Ga", 0.1667, 0.6667, 0.1648], ["Ga", 0.3333, 1.0, 0.1648], ["Ga", 0.1667, 0.1667, 0.1648], ["Ga", 0.3333, 0.5, 0.1648], ["Ga", 0.5, 0.8333, 0.1648], ["Ga", 0.5, 0.3333, 0.1648], ["Ga", 0.6667, 0.6667, 0.1648], ["Ga", 0.8333, 1.0, 0.1648], ["Ga", 0.6667, 0.1667, 0.1648], ["Ga", 0.8333, 0.5, 0.1648], ["Ga", 0.0, 0.8333, 0.1648], ["Ga", 1.0, 0.3333, 0.1648], ["N", 0.0, 0.5, 0.1784], ["N", 0.1667, 0.8333, 0.1784], ["N", 0.0, 0.0, 0.1784], ["N", 0.1667, 0.3333, 0.1784], ["N", 0.3333, 0.6667, 0.1784], ["N", 0.3333, 0.1667, 0.1784], ["N", 0.5, 0.5, 0.1784], ["N", 0.6667, 0.8333, 0.1784], ["N", 0.5, 0.0, 0.1784], ["N", 0.6667, 0.3333, 0.1784], ["N", 0.8333, 0.6667, 0.1784], ["N", 0.8333, 0.1667, 0.1784], ["Ga", 0.0, 0.5, 0.2198], ["Ga", 0.1667, 0.8333, 0.2198], ["Ga", 0.0, 0.0, 0.2198], ["Ga", 0.1667, 0.3333, 0.2198], ["Ga", 0.3333, 0.6667, 0.2198], ["Ga", 0.3333, 0.1667, 0.2198], ["Ga", 0.5, 0.5, 0.2198], ["Ga", 0.6667, 0.8333, 0.2198], ["Ga", 0.5, 0.0, 0.2198], ["Ga", 0.6667, 0.3333, 0.2198], ["Ga", 0.8333, 0.6667, 0.2198], ["Ga", 0.8333, 0.1667, 0.2198], ["N", 0.1667, 0.6667, 0.2333], ["N", 0.3333, 1.0, 0.2333], ["N", 0.1667, 0.1667, 0.2333], ["N", 0.3333, 0.5, 0.2333], ["N", 0.5, 0.8333, 0.2333], ["N", 0.5, 0.3333, 0.2333], ["N", 0.6667, 0.6667, 0.2333], ["N", 0.8333, 1.0, 0.2333], ["N", 0.6667, 0.1667, 0.2333], ["N", 0.8333, 0.5, 0.2333], ["N", 0.0, 0.8333, 0.2333], ["N", 1.0, 0.3333, 0.2333], ["H", 0.3333, 1.0, 0.2549], ["H", 0.1667, 0.1667, 0.2549], ["H", 0.3333, 0.5, 0.2549], ["H", 0.5, 0.8333, 0.2549], ["H", 0.6667, 0.6667, 0.2549], ["H", 0.6667, 0.1667, 0.2549], ["H", 0.8333, 0.5, 0.2549], ["H", 0.0, 0.8333, 0.2549], ["H", 1.0, 0.3333, 0.2549], ["O", 0.2952, 0.6526, 0.6324], ["O", 0.8662, 0.068, 0.8548], ["O", 0.3719, 0.365, 0.6832], ["O", 0.5021, 0.6723, 0.7485], ["O", 0.8466, 0.6361, 0.9633], ["O", 0.9412, 0.384, 0.9202], ["P", 0.9116, 0.2652, 0.7276], ["Hf", 0.4229, 0.01, 0.9188], ["O", 0.3472, 0.8364, 0.6745], ["P", 0.4036, 0.7807, 0.652], ["O", 0.3016, 0.244, 0.7296], ["O", 0.7448, 0.6606, 0.9199], ["Hf", 0.1223, 0.6168, 0.7331], ["O", 0.4713, 0.7046, 0.666], ["O", 0.5249, 0.0822, 0.9578], ["O", 0.6534, 0.6106, 0.8508], ["O", 0.6424, 0.0597, 0.8356], ["Hf", 0.8387, 0.9755, 0.9405], ["O", 0.4425, 0.9534, 0.875], ["P", 0.4043, 0.3057, 0.8988], ["O", 0.2009, 0.8917, 0.6329], ["O", 0.5158, 0.4518, 0.8925], ["O", 0.3074, 0.4449, 0.7657], ["Hf", 0.3106, 0.2721, 0.8326], ["O", 0.1992, 0.5579, 0.9194], ["P", 0.7224, 0.251, 0.6517], ["O", 0.3573, 0.6337, 0.9623], ["O", 0.7574, 0.8959, 0.9029], ["O", 0.9714, 0.0307, 0.629], ["O", 0.3139, 0.0981, 0.816], ["Hf", 0.1738, 0.235, 0.7613], ["O", 0.6799, 0.8422, 0.9615], ["O", 0.2634, 0.1478, 0.9607], ["O", 0.1678, 0.3145, 0.9623], ["O", 0.0254, 0.6422, 0.9199], ["O", 0.5815, 0.5126, 0.9608], ["O", 0.3996, 0.8954, 0.8217], ["O", 0.5932, 0.0528, 0.7841], ["O", 0.4718, 0.9093, 0.631], ["O", 0.8264, 0.2005, 0.6376], ["P", 0.5569, 0.9582, 0.813], ["Hf", 0.0018, 0.186, 0.6632], ["O", 0.3258, 0.1153, 0.6887], ["O", 0.3981, 0.4857, 0.8337], ["O", 0.3028, 0.2387, 0.8738], ["O", 0.2648, 0.7001, 0.8588], ["O", 0.2731, 0.6545, 0.7643], ["Hf", 0.613, 0.6769, 0.889], ["O", 0.7712, 0.1977, 0.7467], ["O", 0.6528, 0.0992, 0.9077], ["O", 0.8546, 0.7648, 0.6343], ["O", 0.1314, 0.1663, 0.689], ["O", 0.7194, 0.9541, 0.7548], ["Hf", 0.6711, 0.7605, 0.7743], ["P", 0.7373, 0.0808, 0.7698], ["O", 0.8039, 0.7377, 0.7523], ["P", 0.3439, 0.5805, 0.7497], ["P", 0.5514, 0.5206, 0.8277], ["O", 0.1062, 0.406, 0.6724], ["Hf", 0.331, 0.4855, 0.6577], ["O", 0.4596, 0.4972, 0.6301], ["O", 0.2237, 0.9045, 0.8525], ["O", 0.2219, 0.9468, 0.9144], ["O", 0.8604, 0.9509, 0.6724], ["O", 0.5907, 0.1301, 0.6631], ["O", 0.8288, 0.1379, 0.9575], ["Hf", 0.9879, 0.8371, 0.7699], ["O", 0.6986, 0.3368, 0.6296], ["O", 0.1471, 0.229, 0.8051], ["O", 0.0944, 0.0257, 0.8407], ["O", 0.8869, 0.1889, 0.7001], ["O", 0.7043, 0.8726, 0.6297], ["O", 0.8496, 0.1378, 0.7923], ["O", 0.0006, 0.5532, 0.6303], ["O", 0.3827, 0.8126, 0.9269], ["O", 0.5863, 0.8444, 0.8053], ["Hf", 0.0061, 0.5107, 0.669], ["O", 0.9538, 0.419, 0.726], ["O", 0.0665, 0.532, 0.9629], ["O", 0.4484, 0.6328, 0.9143], ["O", 0.8078, 0.3554, 0.6751], ["O", 0.0947, 0.6645, 0.6951], ["P", 0.3327, 0.8493, 0.854], ["O", 0.1789, 0.8288, 0.9657], ["P", 0.1941, 0.217, 0.9438], ["P", 0.3524, 0.6643, 0.9313], ["O", 0.1032, 0.8538, 0.8063], ["O", 0.0655, 0.1202, 0.9269], ["O", 0.9665, 0.9215, 0.9622], ["O", 0.5229, 0.3673, 0.8258], ["O", 0.4053, 0.1668, 0.6282], ["P", 0.1825, 0.9685, 0.8272], ["O", 0.7085, 0.4214, 0.9319], ["O", 0.6048, 0.5915, 0.7993], ["O", 0.061, 0.724, 0.7536], ["O", 0.1667, 0.3106, 0.6333], ["O", 0.3118, 0.3207, 0.9227], ["P", 0.2857, 0.2227, 0.6977], ["O", 0.57, 0.7973, 0.8655], ["O", 0.274, 0.5491, 0.7201], ["O", 0.0201, 0.2531, 0.7454], ["O", 0.0885, 0.0322, 0.7598], ["Hf", 0.9468, 0.0615, 0.8198], ["P", 0.0511, 0.5274, 0.9311], ["Hf", 0.7456, 0.2553, 0.9375], ["O", 0.4569, 0.2092, 0.9084], ["Hf", 0.3642, 0.0219, 0.6557], ["O", 0.8607, 0.8822, 0.7997], ["P", 0.7152, 0.5536, 0.9437], ["Hf", 0.0624, 0.8283, 0.9376], ["O", 0.7977, 0.3377, 0.9754], ["P", 0.84, 0.8912, 0.643], ["Hf", 0.6818, 0.9925, 0.8746]]}, "definitions": "The barrier for holes is the channel's valence edge less the insulator's, and that for electrons is the insulator's conduction edge less the channel's. By our own rule, the glass's valence edge passes over one filled level for every 20 anions, which in oxides usually puts it 0.2 to 0.7 eV under the highest, and with nitrogen can put it further. Its conduction edge passes over up to as many empty levels that are spread over fewer than ten atoms.", "run_times": ["r²SCAN and HSE06 on the channel's crystal (4 atoms): 11 s on 16 vCPUs (Intel Xeon).", "melt, quench and vibrations of the glass with PET-MAD, 6 runs (104 atoms): 1,494 to 1,848 s each on 4 vCPUs (AMD EPYC).", "r²SCAN relaxation of the glass in the DFT code, 6 runs (104 atoms): 165 to 645 s each on 16 vCPUs (AMD EPYC, Intel Xeon).", "levels of the glass in the DFT code, once with HSE06 and twice with dielectric-dependent PBE0, 6 runs (104 atoms): 415 to 674 s each on 16 vCPUs (AMD EPYC, Intel Xeon).", "melt and quench of the insulator on the channel with PET-MAD, 10 runs (281 atoms): 1,276 to 2,698 s each on 16 vCPUs (AMD EPYC).", "r²SCAN relaxation of the stack in the DFT code, 10 runs (371 atoms): 486 to 1,045 s each on 16 vCPUs (AMD EPYC, Intel Xeon)."]}